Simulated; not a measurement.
{"material": "amorphous Si₀.₆Ho₀.₄O₁.₈ on monolayer MoTe₂", "family": "amorphous insulators on monolayer channels", "design": {"channel": "MoTe2", "host": "Si", "guest": "Ho", "share": 0.4, "nitrogen": 0}, "what": "one periodic stack of amorphous Si₀.₆Ho₀.₄O₁.₈ and monolayer MoTe₂, with two interfaces", "formula": "Ho22Mo12H8O103Si33Te24", "method": "A stack is periodic, with one perfect trigonal prismatic sheet of 12 formula units between the two faces of a film of the insulator. The film was melted and quenched alone by the learned potential PET-MAD, with every mass set to 25 u, and four hydrogens on each face, which extra anions balance (two H₂O in an oxide). Restraints kept it within 21 Å, the anions apart, and each hydrogen on an anion near its face. That potential, with D3's dispersion, laid the sheet on the film and set the stack's height. Then r²SCAN+rVV10 relaxed its atoms for up to about eight steps at Γ, and r²SCAN at one other k-point lined up the sheet and the film's middle by the potentials at their atoms. The insulator's edges are medians over 6 cells of the glass alone, which PET-MAD quenched and r²SCAN relaxed. They are from PBE0 with 1/ε∞ of exact exchange, in one snapshot of PET-MAD's zero-point and 300 K vibrations. The sheet is cut from the 2H crystal, as r²SCAN+rVV10 relaxes that. Its edges are the free sheet's in HSE06, each moved as spin–orbit coupling moves r²SCAN's. The code is our DFT code, but for the crystal, the spin–orbit shifts and the glass's ε∞, which are VASP's.", "check_against_measurements": {"summary": "This method failed its check, against 20 barriers for holes by photoemission on MoS₂ and WS₂ of one or more layers. A change of insulator was 1.31 eV off (root mean square), where 0.5 was allowed and predicting no change gives 1.28. The values were 1.0 eV off, and the worst, one each of TiO₂ and ZnO, 2.5 eV. Three changes of channel on silica were 0.95 eV off, against 0.57. Six conduction edges by internal photoemission were from 0.4 eV too low to 1.4 eV too high. These figures are from before hydrogen was tethered to the anions in the melt. The channel's gap, which the barrier for electrons subtracts, is unchecked, as are the density, the permittivity and the bonds.", "properties": {}}, "known_limit": "Where our DFT code holds a lanthanide's 4f shell in the core, it uses pslibrary's PAW files with an added f projector. That projector was set by agreement with VASP, so a repeat in VASP isn't wholly independent.", "caveats": ["The barriers rest on the dipoles of the film's faces, which the potential and the assumed amount of hydrogen set, and the standard errors leave that out. The potential feels no long-range field, and nothing keeps a film unpolarised. So a stack's barriers are for the film's middle, between faces whose own can differ by 2 eV. An insulator that is grown on a sheet may meet it quite differently, and its screening of the sheet's gap isn't included.", "A stack has a gap if r²SCAN gives it over 0.3 eV at its one k-point. The others are averaged in, and the mean is unsound if they are the majority.", "The learned potential treated Ho as Y. DFT has Ho with its 4f shell in the core, so the edges leave out any 4f levels.", "By our own rule, a cell is partly crystallised if its cations' strongest Bragg peak is over half a perfect crystal's. Glassy ones have 0.15 to 0.4 of it, and some lie between.", "The hybrid's gaps of these glasses can miss those of real films by about 2 eV either way. Silica's is 9.9 eV against a measured 8.9 (Afanas'ev and Stesmans, 2000).", "The quick quench leaves defects in some films, such as molecules of water, or silicon with under four anions."], "against_photoemission": "This very pair wasn't compared. In the check's SiO₂ on multilayer MoTe₂, the insulator's conduction edge over the channel's valence edge is 0.28 eV below one group's measured value. This design may miss by another amount.", "this_stack": {"electron_barrier_ev": 2.263, "hole_barrier_ev": 4.077, "r2scan_gap_at_one_k_point_ev": 1.506}, "mean_of_all_stacks": {"electron_barrier_ev": 2.459, "hole_barrier_ev": 3.882, "percent_with_a_gap": 93.75}, "partly_crystallised": false, "strongest_bragg_peak_of_the_cations": 0.141, "closest_pair_across_without_hydrogen": {"atoms": "Te–O", "angstrom": 2.92}, "hydrogens_on_no_anion": 0, "oxygens_with_two_or_more_hydrogens": 1, "silicons_with_under_four_anions": 0, "quench_ps": 13.8, "structure_from_learned_potential": {"lattice_angstrom": [[12.271, 0.0, 0.0], [-6.135, 10.627, 0.0], [0.0, 0.0, 27.845]], "sites_fractional": [["Mo", 0.1757, 0.6637, 0.0574], ["Te", 0.844, 0.3304, 0.9921], ["Te", 0.8429, 0.3294, 0.1218], ["Mo", 0.3434, 0.9967, 0.0562], ["Te", 0.0073, 0.6643, 0.9942], ["Te", 0.0099, 0.6641, 0.1225], ["Mo", 0.1771, 0.1645, 0.0577], ["Te", 0.8428, 0.8311, 0.9933], ["Te", 0.8423, 0.8308, 0.1223], ["Mo", 0.3433, 0.4966, 0.0578], ["Te", 0.0105, 0.1632, 0.9931], ["Te", 0.01, 0.1644, 0.1219], ["Mo", 0.5094, 0.8302, 0.0561], ["Te", 0.177, 0.496, 0.9931], ["Te", 0.1758, 0.4971, 0.1219], ["Mo", 0.5093, 0.3293, 0.0577], ["Te", 0.1751, 0.9972, 0.9928], ["Te", 0.1787, 0.9984, 0.1211], ["Mo", 0.6757, 0.664, 0.0577], ["Te", 0.344, 0.3301, 0.9934], ["Te", 0.3431, 0.3302, 0.1226], ["Mo", 0.8437, 0.9976, 0.0576], ["Te", 0.5092, 0.6621, 0.9923], ["Te", 0.5093, 0.665, 0.1216], ["Mo", 0.6768, 0.164, 0.0566], ["Te", 0.3419, 0.8293, 0.9917], ["Te", 0.3434, 0.8306, 0.1209], ["Mo", 0.8429, 0.4962, 0.0579], ["Te", 0.5102, 0.1642, 0.9919], ["Te", 0.5089, 0.1617, 0.1212], ["Mo", 0.0091, 0.831, 0.0581], ["Te", 0.6759, 0.4961, 0.9935], ["Te", 0.6757, 0.4971, 0.1218], ["Mo", 0.0095, 0.33, 0.0572], ["Te", 0.6783, 0.998, 0.9922], ["Te", 0.6751, 0.9957, 0.1205], ["O", 0.051, 0.8198, 0.8016], ["O", 0.3928, 0.3832, 0.3855], ["Si", 0.8909, 0.4706, 0.771], ["O", 0.6864, 0.2231, 0.438], ["Si", 0.9772, 0.4671, 0.6059], ["Ho", 0.5692, 0.4076, 0.5438], ["O", 0.1118, 0.4588, 0.3117], ["O", 0.8023, 0.9065, 0.4431], ["O", 0.7742, 0.9171, 0.7286], ["O", 0.0448, 0.4686, 0.6546], ["O", 0.1708, 0.9463, 0.3205], ["O", 0.761, 0.1369, 0.5547], ["Si", 0.4017, 0.1185, 0.8206], ["O", 0.579, 0.4066, 0.3139], ["Si", 0.6299, 0.0916, 0.8464], ["Ho", 0.6949, 0.3631, 0.371], ["O", 0.8117, 0.7511, 0.676], ["Si", 0.4554, 0.7824, 0.3181], ["O", 0.4573, 0.0353, 0.4522], ["Si", 0.3617, 0.253, 0.4088], ["O", 0.4592, 0.1974, 0.7724], ["O", 0.6922, 0.1795, 0.6558], ["O", 0.8747, 0.7233, 0.4331], ["O", 0.4612, 0.8862, 0.617], ["Ho", 0.0554, 0.7735, 0.2819], ["Si", 0.554, 0.6461, 0.7909], ["Ho", 0.7599, 0.7622, 0.6013], ["O", 0.9027, 0.5327, 0.3898], ["Si", 0.9168, 0.0385, 0.7188], ["O", 0.8204, 0.9893, 0.837], ["Ho", 0.8252, 0.0266, 0.5148], ["Si", 0.3028, 0.4464, 0.7624], ["Si", 0.7695, 0.762, 0.4547], ["O", 0.5913, 0.5698, 0.5899], ["O", 0.1913, 0.6515, 0.4219], ["O", 0.6472, 0.3347, 0.2317], ["O", 0.0992, 0.6137, 0.9014], ["O", 0.1368, 0.3528, 0.49], ["O", 0.0018, 0.3897, 0.5616], ["O", 0.1574, 0.2558, 0.2933], ["O", 0.2042, 0.8216, 0.7382], ["O", 0.7095, 0.5447, 0.3836], ["Si", 0.0892, 0.5749, 0.8441], ["Ho", 0.715, 0.1109, 0.3018], ["O", 0.5941, 0.9352, 0.4808], ["O", 0.3845, 0.2542, 0.6627], ["O", 0.5293, 0.7185, 0.3443], ["O", 0.1584, 0.6908, 0.3365], ["O", 0.4293, 0.6594, 0.5863], ["O", 0.1045, 0.7377, 0.489], ["O", 0.4093, 0.2033, 0.263], ["O", 0.3671, 0.2276, 0.5677], ["O", 0.3525, 0.8002, 0.4794], ["Ho", 0.0233, 0.447, 0.3968], ["O", 0.973, 0.7779, 0.5823], ["O", 0.9126, 0.3543, 0.7607], ["O", 0.872, 0.792, 0.8709], ["O", 0.833, 0.2869, 0.3712], ["Si", 0.2047, 0.6963, 0.4809], ["O", 0.0326, 0.1065, 0.5071], ["O", 0.2636, 0.329, 0.7983], ["Si", 0.1903, 0.8335, 0.7953], ["Si", 0.4616, 0.7547, 0.6336], ["Ho", 0.0495, 0.1423, 0.4321], ["O", 0.9141, 0.7169, 0.3354], ["O", 0.6049, 0.5535, 0.8094], ["O", 0.5515, 0.9113, 0.2928], ["Ho", 0.565, 0.3815, 0.7462], ["Ho", 0.5469, 0.5489, 0.3606], ["O", 0.5032, 0.2639, 0.4219], ["Ho", 0.609, 0.8521, 0.413], ["Ho", 0.2257, 0.2576, 0.5278], ["O", 0.3392, 0.1898, 0.8503], ["O", 0.7509, 0.4521, 0.7799], ["O", 0.5745, 0.2423, 0.5101], ["Si", 0.1776, 0.6057, 0.2918], ["Si", 0.1873, 0.9827, 0.3773], ["O", 0.1913, 0.7093, 0.8181], ["O", 0.9003, 0.1035, 0.6703], ["Si", 0.3731, 0.9356, 0.5929], ["O", 0.8681, 0.164, 0.448], ["O", 0.1938, 0.4637, 0.7374], ["O", 0.3531, 0.6913, 0.6726], ["O", 0.6316, 0.6843, 0.428], ["Si", 0.444, 0.5357, 0.5831], ["O", 0.0978, 0.1277, 0.8426], ["O", 0.7631, 0.2147, 0.854], ["Si", 0.06, 0.2935, 0.3157], ["Ho", 0.8116, 0.6283, 0.8241], ["Ho", 0.9422, 0.2422, 0.8294], ["Ho", 0.0042, 0.7885, 0.7184], ["Ho", 0.9165, 0.6673, 0.5136], ["Si", 0.0787, 0.434, 0.5095], ["O", 0.1673, 0.268, 0.6736], ["O", 0.8005, 0.9406, 0.5813], ["O", 0.007, 0.9771, 0.7272], ["O", 0.2534, 0.3238, 0.8941], ["O", 0.6934, 0.0439, 0.3797], ["Ho", 0.0209, 0.3048, 0.7029], ["O", 0.3034, 0.1336, 0.3706], ["O", 0.8295, 0.753, 0.7664], ["Ho", 0.9688, 0.9531, 0.8135], ["O", 0.4437, 0.9867, 0.5418], ["O", 0.2277, 0.8826, 0.3993], ["Si", 0.2483, 0.7684, 0.3825], ["O", 0.4026, 0.5761, 0.7888], ["Si", 0.08, 0.7476, 0.6024], ["O", 0.0632, 0.2905, 0.3751], ["O", 0.9666, 0.422, 0.4736], ["O", 0.3942, 0.8131, 0.3684], ["Ho", 0.219, 0.1233, 0.2812], ["O", 0.6144, 0.9675, 0.8794], ["Ho", 0.178, 0.6398, 0.707], ["Si", 0.6946, 0.307, 0.6455], ["O", 0.6164, 0.2212, 0.3116], ["O", 0.7631, 0.4793, 0.5217], ["O", 0.0957, 0.4523, 0.8347], ["O", 0.5761, 0.2848, 0.6069], ["O", 0.3813, 0.0528, 0.6228], ["O", 0.0187, 0.2771, 0.9043], ["O", 0.6722, 0.1335, 0.2227], ["O", 0.6793, 0.3852, 0.6873], ["O", 0.8217, 0.3905, 0.6084], ["O", 0.4061, 0.4541, 0.5333], ["O", 0.2689, 0.218, 0.4542], ["O", 0.6107, 0.8109, 0.6429], ["O", 0.6053, 0.7758, 0.8215], ["Si", 0.2399, 0.2417, 0.8463], ["O", 0.3318, 0.6734, 0.2886], ["O", 0.9732, 0.5894, 0.7357], ["O", 0.3851, 0.4168, 0.7202], ["O", 0.5126, 0.1162, 0.8526], ["O", 0.3565, 0.4367, 0.6244], ["Si", 0.8611, 0.6395, 0.3841], ["Si", 0.3149, 0.3403, 0.6698], ["Ho", 0.7868, 0.3066, 0.5245], ["O", 0.7789, 0.7414, 0.5115], ["O", 0.9199, 0.2116, 0.2941], ["O", 0.0761, 0.9926, 0.4014], ["O", 0.1888, 0.5801, 0.5128], ["O", 0.961, 0.1496, 0.759], ["O", 0.9452, 0.541, 0.8266], ["O", 0.0864, 0.7353, 0.6586], ["O", 0.2262, 0.8325, 0.5835], ["Si", 0.7489, 0.7741, 0.7233], ["O", 0.1073, 0.6369, 0.2509], ["Si", 0.4666, 0.939, 0.4915], ["O", 0.0219, 0.6025, 0.5798], ["O", 0.295, 0.9689, 0.816], ["O", 0.634, 0.014, 0.7968], ["Si", 0.5435, 0.1839, 0.4584], ["Si", 0.7754, 0.1716, 0.4102], ["Si", 0.4201, 0.1982, 0.6159], ["O", 0.0851, 0.9424, 0.2382], ["Si", 0.6704, 0.9265, 0.8318], ["Ho", 0.7197, 0.0292, 0.6274], ["O", 0.6025, 0.6769, 0.7346], ["Si", 0.5521, 0.289, 0.2794], ["H", 0.6333, 0.3808, 0.2066], ["H", 0.6629, 0.2087, 0.2183], ["H", 0.0648, 0.9425, 0.2046], ["H", 0.6008, 0.0635, 0.2076], ["H", 0.04, 0.3638, 0.9072], ["H", 0.1672, 0.6973, 0.9077], ["H", 0.8228, 0.8125, 0.892], ["H", 0.1679, 0.3133, 0.9003]]}, "structure_after_r2scan": {"lattice_angstrom": [[12.271, 0.0, 0.0], [-6.135, 10.627, 0.0], [0.0, 0.0, 27.845]], "sites_fractional": [["Mo", 0.2469, 0.7186, 0.0594], ["Te", 0.9115, 0.384, 0.9941], ["Te", 0.9107, 0.3836, 0.1239], ["Mo", 0.4099, 0.0477, 0.0582], ["Te", 0.0792, 0.722, 0.9964], ["Te", 0.0785, 0.7185, 0.1236], ["Mo", 0.2484, 0.2189, 0.06], ["Te", 0.9124, 0.8867, 0.9947], ["Te", 0.9095, 0.8838, 0.1236], ["Mo", 0.4119, 0.5498, 0.059], ["Te", 0.0804, 0.2165, 0.9954], ["Te", 0.0802, 0.2178, 0.1244], ["Mo", 0.5774, 0.8841, 0.0581], ["Te", 0.2447, 0.5497, 0.9946], ["Te", 0.2448, 0.5502, 0.1236], ["Mo", 0.578, 0.3852, 0.0585], ["Te", 0.2445, 0.052, 0.9941], ["Te", 0.2477, 0.0523, 0.1242], ["Mo", 0.7449, 0.7178, 0.0587], ["Te", 0.4118, 0.3838, 0.9936], ["Te", 0.414, 0.3859, 0.1242], ["Mo", 0.9124, 0.0516, 0.0599], ["Te", 0.5779, 0.717, 0.9938], ["Te", 0.5776, 0.7178, 0.123], ["Mo", 0.7458, 0.218, 0.0584], ["Te", 0.4114, 0.8831, 0.993], ["Te", 0.4125, 0.884, 0.1237], ["Mo", 0.9114, 0.5503, 0.0592], ["Te", 0.5776, 0.2169, 0.9937], ["Te", 0.5767, 0.2164, 0.1212], ["Mo", 0.0786, 0.8877, 0.06], ["Te", 0.7458, 0.5512, 0.994], ["Te", 0.745, 0.5511, 0.1233], ["Mo", 0.0771, 0.3827, 0.0593], ["Te", 0.7475, 0.0518, 0.9935], ["Te", 0.7432, 0.0501, 0.1226], ["O", 0.0349, 0.7996, 0.8001], ["O", 0.3759, 0.3795, 0.3947], ["Si", 0.8737, 0.4494, 0.7688], ["O", 0.677, 0.2164, 0.4406], ["Si", 0.9633, 0.451, 0.6037], ["Ho", 0.5599, 0.3903, 0.5456], ["O", 0.0938, 0.4605, 0.3105], ["O", 0.7731, 0.8855, 0.4507], ["O", 0.7627, 0.8996, 0.7271], ["O", 0.0306, 0.4506, 0.6522], ["O", 0.1599, 0.966, 0.3197], ["O", 0.7552, 0.1251, 0.5555], ["Si", 0.3881, 0.1001, 0.8163], ["O", 0.5404, 0.3848, 0.3223], ["Si", 0.6161, 0.0723, 0.8421], ["Ho", 0.6757, 0.3612, 0.3731], ["O", 0.8, 0.735, 0.6744], ["Si", 0.4382, 0.7812, 0.3208], ["O", 0.4403, 0.0344, 0.4521], ["Si", 0.3568, 0.2519, 0.4167], ["O", 0.4464, 0.1797, 0.7679], ["O", 0.6862, 0.164, 0.6554], ["O", 0.8494, 0.7101, 0.4357], ["O", 0.4397, 0.8637, 0.6136], ["Ho", 0.0481, 0.7828, 0.2833], ["Si", 0.5391, 0.627, 0.7878], ["Ho", 0.7419, 0.744, 0.6013], ["O", 0.8801, 0.5278, 0.3912], ["Si", 0.9061, 0.0206, 0.7174], ["O", 0.8064, 0.97, 0.8323], ["Ho", 0.8238, 0.0206, 0.5153], ["Si", 0.2868, 0.4284, 0.7593], ["Si", 0.7395, 0.7401, 0.4589], ["O", 0.575, 0.5459, 0.5948], ["O", 0.171, 0.6484, 0.4205], ["O", 0.6183, 0.3393, 0.2374], ["O", 0.0629, 0.5685, 0.9024], ["O", 0.135, 0.3487, 0.4895], ["O", 0.9919, 0.379, 0.5583], ["O", 0.1427, 0.2575, 0.2929], ["O", 0.1856, 0.7906, 0.7391], ["O", 0.6973, 0.5512, 0.3746], ["Si", 0.0678, 0.5502, 0.8441], ["Ho", 0.6984, 0.1092, 0.3041], ["O", 0.573, 0.9293, 0.4796], ["O", 0.3694, 0.2368, 0.6617], ["O", 0.5042, 0.7116, 0.3489], ["O", 0.1401, 0.69, 0.3365], ["O", 0.4157, 0.6384, 0.5859], ["O", 0.0826, 0.7261, 0.489], ["O", 0.3826, 0.1884, 0.2662], ["O", 0.3578, 0.2109, 0.5672], ["O", 0.3313, 0.7967, 0.4765], ["Ho", 0.0062, 0.4506, 0.3932], ["O", 0.9529, 0.7597, 0.5818], ["O", 0.8966, 0.3343, 0.7573], ["O", 0.8549, 0.7701, 0.8685], ["O", 0.8166, 0.285, 0.3724], ["Si", 0.1856, 0.6891, 0.4795], ["O", 0.0261, 0.1079, 0.5091], ["O", 0.2494, 0.3105, 0.7945], ["Si", 0.174, 0.8114, 0.7959], ["Si", 0.4456, 0.7371, 0.6321], ["Ho", 0.0594, 0.1704, 0.4358], ["O", 0.9176, 0.7292, 0.3396], ["O", 0.5894, 0.5325, 0.8051], ["O", 0.5418, 0.9096, 0.2971], ["Ho", 0.5526, 0.364, 0.7439], ["Ho", 0.5212, 0.5407, 0.3638], ["O", 0.5041, 0.275, 0.4299], ["Ho", 0.5966, 0.848, 0.4147], ["Ho", 0.2183, 0.2514, 0.5338], ["O", 0.3252, 0.1714, 0.8454], ["O", 0.7334, 0.4306, 0.778], ["O", 0.5686, 0.2254, 0.5149], ["Si", 0.1619, 0.6084, 0.2911], ["Si", 0.1781, 0.9952, 0.3775], ["O", 0.1719, 0.6919, 0.8237], ["O", 0.8884, 0.084, 0.6683], ["Si", 0.3536, 0.918, 0.5922], ["O", 0.8607, 0.1593, 0.4484], ["O", 0.1766, 0.4445, 0.7343], ["O", 0.3373, 0.6723, 0.6712], ["O", 0.606, 0.6679, 0.4296], ["Si", 0.4314, 0.5156, 0.5829], ["O", 0.0823, 0.1089, 0.8386], ["O", 0.7496, 0.196, 0.848], ["Si", 0.0455, 0.2949, 0.316], ["Ho", 0.7925, 0.6052, 0.8228], ["Ho", 0.9283, 0.2212, 0.8274], ["Ho", 0.9898, 0.7666, 0.7189], ["Ho", 0.8957, 0.6511, 0.5137], ["Si", 0.071, 0.4272, 0.5067], ["O", 0.1488, 0.2465, 0.6726], ["O", 0.7897, 0.9238, 0.5797], ["O", 0.9931, 0.9562, 0.727], ["O", 0.2408, 0.3033, 0.8908], ["O", 0.6853, 0.0396, 0.3815], ["Ho", 0.0023, 0.2852, 0.7014], ["O", 0.3101, 0.1322, 0.3804], ["O", 0.8148, 0.7315, 0.7651], ["Ho", 0.9533, 0.9307, 0.8126], ["O", 0.4216, 0.9752, 0.5412], ["O", 0.2002, 0.8793, 0.3974], ["Si", 0.2281, 0.7691, 0.3824], ["O", 0.3876, 0.5579, 0.7855], ["Si", 0.0611, 0.7308, 0.6017], ["O", 0.0538, 0.3001, 0.3754], ["O", 0.9599, 0.4137, 0.4703], ["O", 0.374, 0.8161, 0.3685], ["Ho", 0.1901, 0.1197, 0.2709], ["O", 0.6027, 0.951, 0.8761], ["Ho", 0.16, 0.6173, 0.7048], ["Si", 0.6841, 0.2892, 0.6447], ["O", 0.5997, 0.2176, 0.3145], ["O", 0.7509, 0.4616, 0.5208], ["O", 0.0789, 0.4318, 0.8303], ["O", 0.5628, 0.2648, 0.6079], ["O", 0.3647, 0.0336, 0.6242], ["O", 0.9956, 0.2522, 0.9019], ["O", 0.6778, 0.1552, 0.227], ["O", 0.6709, 0.3706, 0.6858], ["O", 0.8079, 0.3716, 0.6058], ["O", 0.4039, 0.441, 0.5317], ["O", 0.2646, 0.2145, 0.4624], ["O", 0.596, 0.7969, 0.6404], ["O", 0.591, 0.7555, 0.819], ["Si", 0.2251, 0.2221, 0.8426], ["O", 0.3161, 0.6756, 0.2896], ["O", 0.9556, 0.5685, 0.7334], ["O", 0.3697, 0.4028, 0.7161], ["O", 0.4993, 0.098, 0.848], ["O", 0.3282, 0.4056, 0.6186], ["Si", 0.8466, 0.6402, 0.3839], ["Si", 0.2961, 0.3194, 0.6678], ["Ho", 0.779, 0.292, 0.5232], ["O", 0.7464, 0.708, 0.5146], ["O", 0.9038, 0.2084, 0.297], ["O", 0.0722, 0.0173, 0.4006], ["O", 0.1779, 0.5746, 0.5105], ["O", 0.9497, 0.1344, 0.7562], ["O", 0.9267, 0.5202, 0.824], ["O", 0.0709, 0.7179, 0.6578], ["O", 0.2062, 0.8179, 0.5821], ["Si", 0.7371, 0.7564, 0.722], ["O", 0.0949, 0.6458, 0.251], ["Si", 0.4462, 0.9333, 0.49], ["O", 0.0047, 0.5866, 0.5786], ["O", 0.2808, 0.9505, 0.8124], ["O", 0.6168, 0.9911, 0.793], ["Si", 0.5363, 0.18, 0.4616], ["Si", 0.7673, 0.1691, 0.4111], ["Si", 0.4074, 0.1797, 0.6159], ["O", 0.0575, 0.9337, 0.2367], ["Si", 0.6559, 0.907, 0.8287], ["Ho", 0.7116, 0.0129, 0.6266], ["O", 0.5893, 0.6608, 0.7317], ["Si", 0.5234, 0.277, 0.2843], ["H", 0.5848, 0.3651, 0.2112], ["H", 0.6592, 0.2229, 0.2197], ["H", 0.0206, 0.9216, 0.2049], ["H", 0.6845, 0.1182, 0.1967], ["H", 0.0128, 0.3375, 0.9069], ["H", 0.1181, 0.6543, 0.9125], ["H", 0.8123, 0.7921, 0.8923], ["H", 0.1568, 0.294, 0.8978]]}, "definitions": "The barrier for holes is the channel's valence edge less the insulator's, and that for electrons is the insulator's conduction edge less the channel's. By our own rule, the glass's valence edge passes over one filled level for every 20 anions, which in oxides usually puts it 0.2 to 0.7 eV under the highest, and with nitrogen can put it further. Its conduction edge passes over up to as many empty levels that are spread over fewer than ten atoms.", "run_times": ["r²SCAN and HSE06 on the channel in our DFT code, 2 runs (3 to 12 atoms): 17 to 235 s each on 16 vCPUs (AMD EPYC, Intel Xeon).", "melt, quench and vibrations of the glass with PET-MAD, 6 runs (112 atoms): 2,403 to 2,603 s each on 4 vCPUs (AMD EPYC).", "r²SCAN relaxation of the glass in our DFT code, 6 runs (112 atoms): 119 to 552 s each on 16 vCPUs (AMD EPYC, Intel Xeon).", "levels of the glass in our DFT code, once with HSE06 and twice with dielectric-dependent PBE0, 6 runs (112 atoms): 223 to 451 s each on 16 vCPUs (AMD EPYC, Intel Xeon).", "melt and quench of the film with PET-MAD, 16 runs (166 atoms): 2,408 to 3,387 s each on 4 vCPUs (AMD EPYC).", "relaxation of the sheet on the film with PET-MAD and D3, 16 runs (202 atoms): 438 to 1,472 s each on 4 vCPUs (AMD EPYC).", "r²SCAN+rVV10 relaxation of the stack in our DFT code, 16 runs (202 atoms): 120 to 511 s each on 16 vCPUs (AMD EPYC, Intel Xeon)."]}